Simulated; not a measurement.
{"title": "A matched pair for the selective deposition of As-doped Si: AsH₃, with no inhibitor, on bare SiGe and on SiO₂", "precursor": "AsH₃ [arsine]", "series": ["Selective deposition: AsH₃ [arsine], with no inhibitor, on two surfaces. The first is each member in turn, and the second is amorphous SiO₂ with 4.1 OH per nm²", "Selective deposition: each precursor, with no inhibitor, on two surfaces. The first is bare Si₀.₅Ge₀.₅(100), with buckled dimers (p(2×2)), and the second is amorphous SiO₂ with 4.1 OH per nm²"], "method": "Plane-wave PAW DFT, on periodic slabs. Learned potentials quenched any glass and proposed the poses and paths, and r²SCAN+rVV10 refined the lowest, so it gives the structures, bond lengths and charges. The other functionals' energies are single points on those structures, with hybrids only where the slab has a gap. A lower pose or path may exist, and only a few sorts of first reaction were searched.", "known_errors": "Such calculations failed our test of whether they predict a measured selectivity. A kinetic rule, which we fixed beforehand, turned their energies into a call of growth on one surface, on the other, or with no selectivity. It was right for 22 of 50 published cases (44%), where always saying “no selectivity” is right for 25. Of the 25 selective cases it got 6 and had 3 backwards, and it called 9 of the other 25 selective. Where all the functionals agreed it was right for 19 of 38. On 24 further cases it got 11, as does that same guess. This tests the slabs, the energies and that rule together, and says nothing of any one energy's accuracy. The simpler comparisons of rates that are given here weren't tested themselves, and neither they nor the methods' agreement should be read as a forecast of whether or where a film grows. Each surface is one small, ideal patch, which is taken to stay as it is. A rate is that of the most reactive site that was found, however scarce, so a face with few such sites can seem as reactive as one with many. Steps, grain boundaries, dirt, later reactions, the precursor's decomposition in the gas and the growth of nuclei are left out, so a ratio of first steps' rates isn't a film's selectivity. This method's transition states missed our check against measurements: r²SCAN+rVV10 put 18 of 19, mostly of small molecules on silicon and metals, lower against the gas than experiments do, and was off by 0.38 eV on average (76% of their mean size, or 3.7 decades in a rate at 250 °C), and rev-vdW-DF2 by 0.30 eV (59%). A second check judged r²SCAN+rVV10's mean errors by pass marks that we fixed beforehand. Its measurements are mostly of small molecules, and its desorptions mostly of weakly bound ones, near 200 K. The 55 free-energy barriers to desorption from metals were 22% off, mostly too high, which passes, but is no better than guessing one value for all (rev-vdW-DF2 was 30% off, mostly too low, and misses). Without Au and Ag r²SCAN+rVV10's error is 32%, which would miss. The 31 on bare oxides and graphite were 18% off, which passes (rev-vdW-DF2 was 29% off, and misses). The 20 prefactors of desorption were 1.5 decades off, mostly too high, which only just passes, but is no better than guessing one value for all. The 16 free-energy barriers to a first reaction on metals were 26% off, mostly too low, which misses (rev-vdW-DF2 was 26% off, mostly too low, and misses). The 14 free-energy barriers to a layer's decomposition on metals were 51% off, mostly too high, which misses, and is no better than guessing one value for all (rev-vdW-DF2 was 50% off, and misses). The worst was four times too high, in a perfect layer that left its fragments no free site, and 3 more layers gave no value. The 10 chances that a precursor reacts at a collision were 4.2 decades off, too high in 8, which misses, and is no better than guessing one value for all (rev-vdW-DF2 was 4.0 decades off, too high in 8, and misses). About half of those references are our estimates from the dose that saturates a face, whereas the calculation is for its best site. The 12 chances that H₂ or CH₄ reacts at a collision with a metal were 1.6 decades off, too high in 12, which passes (rev-vdW-DF2 was 1.0 decades off, too high in 10, and passes). The 43 full layers' densities were 27% off, which misses. On metals the outcome was right for 42 of 43 molecules that react on heating, and 18 of 27 that leave whole, which misses. Another 5 of its slowest cases hadn't ended. No rate was checked for a precursor of Mo, Ru or Hf, on a native oxide, or for any precursor on a layer. The SiO₂ slab isn't in its lowest form. The values here count from the slab as it was prepared, unless they say otherwise.", "definitions": "Energies are electronic ones, in eV, with no zero-point term. A binding energy, a top and a reaction energy count from the surface and the molecule apart, and are negative where they lie lower. A reaction's top is its highest saddle, or what stands in for one, and its products may lie higher still. Its barrier is that top above the whole molecule's bound state, as it's given. No barrier was searched between that state and the gas or a path's start, so the desorption barrier is taken as the binding's size. A reaction's values are those of the site where its path was followed, and its product may lie lower at another. A table of the fastest reaction's rates takes each method's own fastest at each temperature. A star marks what is bound to the surface, and ·H a molecule or ligand that has taken up a hydrogen.", "rates": {"about": "Rates are by transition-state theory, from each named method's energies on r²SCAN+rVV10's structures, with a value for each temperature. The spread is the range of the methods' logarithms. rev-vdW-DF2 and optB88-vdW are close kin, so their agreement shows little. Gases are ideal, with their translation, rigid rotation, symmetry number and spin. Calculated vibrations are r²SCAN+rVV10's harmonic ones, of the whole molecule and of the surface's light atoms that it engages. A small imaginary one counts as real, and any under 50 cm⁻¹ is raised to that. Estimated vibrations come from a rule of ours, which turns a gas's rigid motions into soft vibrations and is fitted to calculated ones, so their prefactors are only typical ones. On 919 calculated states, most of them outside that fit, it misses the free energy's thermal part by 12% on average (about 13-fold in a rate at 280 °C), and by far more with bulky ligands, so it's shifted to match a like calculated state where there is one. Every site is taken to cover 0.2 nm², to match the calculated one, to ignore its neighbours and to trap each molecule that strikes it while it's empty. Desorption follows from that by detailed balance. “At once” marks a constant over kT/h, about 10¹³ s⁻¹, where this theory fails and no spread is given. A reaction's rate is how fast an unreacted site is converted for good, if that were its only reaction. A product can fall back until its by-product leaves, or until a further step uses it up, which is assumed to take a second. Only the time that a site spends unreacted is counted, so a rate can exceed that step's. The rate includes the wait for a molecule, so it can't exceed the collisions, and methods that all reach that limit may still differ on the barrier. Tunnelling, other conformers and a weakly bound molecule's free gliding are left out, so the spread isn't the whole error. These are single steps on an ideal face, and not rates of growth.", "celsius": [400, 500, 600], "pressures_Pa": {"precursor": 10}}, "surfaces": {"bare SiGe": {"is": "bare Si₀.₅Ge₀.₅(100), with buckled dimers (p(2×2))", "note": "The alloy is one random arrangement, with each layer half Ge and every dimer Si–Ge, whereas Ge gathers at a real face.", "slab's_band_edges_from_the_vacuum_eV": {"r²SCAN+rVV10": {"highest_filled": -5.3, "lowest_empty": -4.73}, "HSE06-D3(BJ)": {"highest_filled": -5.44, "lowest_empty": -4.52}}}, "SiO₂": {"is": "amorphous SiO₂ with 4.1 OH per nm²", "note": "This is one patch of 1.5 nm² of one glass, whose sites differ from each other and from other patches'. It has strained small rings, and hollows about 5 Å deep.", "slab's_band_edges_from_the_vacuum_eV": {"r²SCAN+rVV10": {"highest_filled": -8.15, "lowest_empty": -1.93}, "HSE06-D3(BJ)": {"highest_filled": -9.09, "lowest_empty": -1.75}}}}, "precursor_on_the_clean_surfaces": {"bare SiGe": {"cell": "1.22 nm², 72 atoms before the gas, 2×2 k-points and 510 eV", "doubts": ["Scissions were searched for within a row of dimers. One across the trough between two rows is given only if a pose fell that way, and its top might be lower, as one molecule's was by 0.25 eV."], "whole_molecule": {"held_by": "1 bond between its As and the face's Si", "shortest_distances_Å": {"its As to the face's Si": 2.42}, "binding_energy_eV": {"r²SCAN+rVV10": -0.98, "rev-vdW-DF2": -0.77, "optB88-vdW": -0.8, "HSE06-D3(BJ)": -1.15, "spread": "0.38 eV (39%)"}, "vibrations": "calculated", "desorption": {"log10_prefactor_per_second_at_500_C": 15.1, "log10_rate_constant_per_second": {"r²SCAN+rVV10": [9.0, 9.8], "rev-vdW-DF2": [10.7, 11.2, 11.7], "optB88-vdW": [11.1, 11.5], "HSE06-D3(BJ)": [7.8, 8.7, 9.4]}}}, "fastest_reaction_by_r²SCAN+rVV10_at_500_C": {"equation": "AsH₃ → AsH₂* + H*", "doubts": ["Some of these results are doubtful; see the notes after them."], "sort": "scission of its As–H bond", "lengths_at_its_top_Å": {"As–H, parting": 1.75, "As–Si, forming": 2.38, "H–Ge, forming": 1.92}, "barrier_eV": {"r²SCAN+rVV10": 0.31, "rev-vdW-DF2": 0.32, "optB88-vdW": 0.34, "HSE06-D3(BJ)": 0.39, "spread": "0.08 eV (26%)"}, "top_eV": {"r²SCAN+rVV10": -0.67, "rev-vdW-DF2": -0.45, "optB88-vdW": -0.45, "HSE06-D3(BJ)": -0.77, "spread": "0.32 eV (48%)"}, "reaction_energy_eV": {"rev-vdW-DF2": -1.47, "optB88-vdW": -1.53, "HSE06-D3(BJ)": -1.87}, "vibrations": "calculated", "log10_prefactor_per_second_at_500_C": 12.6, "notes_on_the_results": {"doubts": ["By r²SCAN+rVV10 at 500 °C its product mostly falls back, so its rate rests on the assumed further step, and would be higher if that is quicker."]}}}, "SiO₂": {"cell": "1.45 nm², 101 atoms before the gas, 1×1 k-points and 540 eV", "whole_molecule": {"held_by": "1 hydrogen bond between its As and the face's H", "shortest_distances_Å": {"its As to the face's H": 2.42}, "bader_charge_of_the_bound_molecule_e": 0.06, "binding_energy_eV": {"r²SCAN+rVV10": -0.42, "rev-vdW-DF2": -0.4, "optB88-vdW": -0.5, "HSE06-D3(BJ)": -0.53, "ωB97M-V": -0.43, "spread": "0.13 eV (31%)"}, "vibrations": "calculated", "desorption": {"log10_prefactor_per_second_at_500_C": 14.2, "log10_rate_constant_per_second": {"r²SCAN+rVV10": [12.3, 12.6, 12.7], "rev-vdW-DF2": [12.5, 12.7, 12.9], "optB88-vdW": [11.8, 12.1, 12.3], "HSE06-D3(BJ)": [11.5, 11.8, 12.1], "ωB97M-V": [12.3, 12.6, 12.7], "spread": [1.0, 0.9, 0.8]}}}, "fastest_reaction_by_r²SCAN+rVV10_at_500_C": {"equation": "O–H* + AsH₃ → O–AsH₂* + H₂", "sort": "exchange of its H with the face's O–H", "lengths_at_its_top_Å": {"O–H, parting": 1.68, "As–H, parting": 1.89, "H–H, forming": 0.82, "As–O, forming": 2.27}, "barrier_eV": {"r²SCAN+rVV10": 2.7, "rev-vdW-DF2": 2.47, "optB88-vdW": 2.46, "HSE06-D3(BJ)": 2.79, "ωB97M-V": 2.77, "spread": "0.33 eV (12%)"}, "top_eV": {"r²SCAN+rVV10": 2.28, "rev-vdW-DF2": 2.07, "optB88-vdW": 1.96, "HSE06-D3(BJ)": 2.26, "ωB97M-V": 2.34, "spread": "0.38 eV (17%)"}, "reaction_energy_with_the_by_product_in_the_gas_eV": {"r²SCAN+rVV10": 0.31, "rev-vdW-DF2": 0.24, "optB88-vdW": 0.11, "HSE06-D3(BJ)": 0.31, "ωB97M-V": 0.28, "spread": "0.20 eV (65%)"}, "desorption_barrier_of_the_by_product_eV": {"r²SCAN+rVV10": 0.09, "rev-vdW-DF2": 0.08, "optB88-vdW": 0.1, "HSE06-D3(BJ)": 0.11, "ωB97M-V": 0.09, "spread": "0.03 eV"}, "vibrations": "calculated and estimated", "log10_prefactor_per_second_at_500_C": 12.1}, "other_reactions": [{"equation": "AsH₃ → AsH₂* + H*, with the H going to the face's O, opening one of the face's Si–O bonds", "r²SCAN+rVV10": {"top_eV": 1.81, "reaction_energy_eV": 0.62}, "notes_on_the_results": {"doubts": ["At 500 °C its product mostly falls back."]}}]}}, "comparison": {"about": "These are calculated steps on ideal slabs, and no forecast of whether or where a film grows, even where the methods agree. A rule that we built on such steps called 22 of 50 published cases of selective deposition rightly (44%), where always saying “no selectivity” gets 25. What follows comes from the same states as the rates above. The precursor's uptake is how often an empty site gains it for at least a second. Where the bound molecule stays that long, every collision is assumed to count, less any that a calculated saddle before that state turns back. Otherwise it's the collisions times the chance of its likeliest reaction that leaves its central atom there. It has a range where a product can fall back or carry that atom off, or where the whole molecule, if it ignored its neighbours, would fill most sites but leaves within a second, as the further step that uses that state up takes a second or no time. Where r²SCAN+rVV10 has a by-product leave within that second, its calculated exit is the further step, and gives no range.", "log10_of_the_precursor's_uptake_on_bare SiGe_over_that_on_SiO₂": {"r²SCAN+rVV10": ["13.8 to 20.5", "10.4 to 18.1", "7.7 to 16.2"], "rev-vdW-DF2": ["11.0 to 18.7", "7.9 to 16.4", "5.5 to 14.5"], "optB88-vdW": ["11.5 to 17.9", "8.3 to 15.7", "5.9 to 13.9"], "HSE06-D3(BJ)": ["13.6 to 20.4", "10.2 to 18.0", "7.5 to 16.2"], "spread": [2.8, 2.5, 2.3]}, "at_500_C": "By r²SCAN+rVV10, on bare SiGe the precursor is taken up by reacting (AsH₃ → AsH₂* + H*), at about 10^0 s⁻¹, or at about 10^4 s⁻¹ if that product, which can fall back, is used up at once. On bare SiGe that reaction may have an easier way than the one that is given, so the rate may be too low. On SiO₂ the precursor is taken up by reacting (O–H* + AsH₃ → O–AsH₂* + H₂), at under 10^-10 s⁻¹. Its calculated uptake is at least tenfold faster on bare SiGe by all 4 methods."}, "run_times": {"about": "Measured hours of all the calculations that this pair draws on, most of which other records share. A card is a GPU.", "programs": ["dft", "dft", "PET-MAD-S 1.6.0", "simple-dftd3 1.7"], "r²SCAN+rVV10": {"core_hours": 76.86}, "rev-vdW-DF2": {"core_hours": 5.41}, "optB88-vdW": {"core_hours": 6.29}, "HSE06-D3(BJ)": {"core_hours": 14.23}, "ωB97M-V": {"core_hours": 49.67, "card_hours": 0.01}, "searches, and other runs": {"core_hours": 72.1, "card_hours": 0.08}}}